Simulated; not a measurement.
{"formula": "C14H11FN2O3", "space_group": "Cc", "property": "effective masses", "method": {"name": "r²SCAN+rVV10 without spin–orbit coupling or phonons, as the bare bands' conductivity masses, averaged over each edge's carriers at 300 K", "program": "The DFT code and BoltzTraP2 26.3.1", "known_error": "We have no test on crystals of molecules, whose masses depend strongly on the functional, and whose real carriers often hop as small polarons."}, "notes": ["A carrier's mass is the harmonic mean over directions.", "The distance to the next band is the least at one k-point, among the states within 0.1 eV of the edge.", "Values are capped at 50 mₑ. A heavier mass is only rough, and the interpolation's noise can make it far too light.", "Coordinates of k are in the reciprocal axes of the conventional cell."], "caution": "The crystal's structure or ground state is in some doubt; see the notes after the results.", "values": {"electron_mass_mₑ": 2.9, "electron_masses_by_direction_mₑ": {"along c": 1.0, "along a": "over 50", "along b": "over 50"}, "electron_density_of_states_mass_mₑ": 9.1, "effective_density_of_conduction_states_at_300_K_per_cm3": 6.9e+20, "conduction_bottom_at": "zone-boundary point k = (0.5, 0.5, −0.5)", "distance_to_the_next_conduction_band_eV": 0.0, "hole_mass_mₑ": 2.0, "hole_masses_by_direction_mₑ": {"at 3° from the normal to the ab plane": 0.72, "at 3° from a": 9.2, "along b": "over 50"}, "hole_density_of_states_mass_mₑ": 5.7, "effective_density_of_valence_states_at_300_K_per_cm3": 3.4e+20, "valence_top_at": "zone-boundary point k = (0.5, 0.5, −0.5)", "distance_to_the_next_valence_band_eV": 0.0}, "structure": {"cell": {"a": 10.335, "b": 13.464, "c": 8.184, "beta": 90.11}, "sites": [["C", "4a", 0, 0.0002, 0], ["C", "4a", 0.015, 0.1955, 0.888], ["C", "4a", 0.0187, 0.2963, 0.8396], ["C", "4a", 0.0648, 0.1664, 0.0369], ["C", "4a", 0.0694, 0.3674, 0.9438], ["C", "4a", 0.1185, 0.2389, 0.1433], ["C", "4a", 0.1194, 0.3396, 0.0959], ["C", "4a", 0.1706, 0.4134, 0.2056], ["C", "4a", 0.2736, 0.1268, 0.6505], ["C", "4a", 0.291, 0.2277, 0.6766], ["C", "4a", 0.3109, 0.0587, 0.7707], ["C", "4a", 0.3452, 0.2592, 0.8221], ["C", "4a", 0.3663, 0.0916, 0.9147], ["C", "4a", 0.3844, 0.1933, 0.9447], ["H", "4a", 0.0035, 0.0685, 0.5697], ["H", "4a", 0.0475, -0.0114, 0.8823], ["H", "4a", 0.0718, 0.4447, 0.9068], ["H", "4a", 0.1692, 0.4909, 0.1615], ["H", "4a", 0.1955, 0.2718, 0.341], ["H", "4a", 0.2309, 0.1016, 0.537], ["H", "4a", 0.2626, 0.2834, 0.5881], ["H", "4a", 0.2959, 0.0201, 0.2514], ["H", "4a", 0.3953, 0.0399, 1.009], ["H", "4a", 0.3996, 0.4773, 0.4804], ["H", "4a", 0.4724, 0.3579, 0.3055], ["O", "4a", 0.067, 0.0731, 0.095], ["O", "4a", 0.1652, 0.2097, 0.2865], ["O", "4a", 0.2137, 0.3941, 0.3433], ["N", "4a", 0.4333, 0.2333, 0.0907], ["N", "4a", 0.4749, 0.1683, 0.1891], ["F", "4a", 0.3598, 0.3573, 0.8447]], "relaxed_in": "r²SCAN+rVV10", "starting_structure": "a measured one from the Crystallography Open Database"}, "ground_state": {"method": "r²SCAN+rVV10", "program": "dft", "energy_above_hull_meV_per_atom": 335, "magnetic_order": "none"}, "notes_on_the_results": {"notes": ["Electrons, whose edge lies at the zone-boundary point k = (0.5, 0.5, −0.5): 1.00 mₑ along c, 60 along a and 150 along b, with a harmonic mean of 2.94. Their density-of-states mass, with all bands and valleys, is 9.13 mₑ. At the edge's own wavevector, the next band lies 0.03 eV higher. Among the states within 0.1 eV of the edge, that vertical distance falls to zero.", "Holes, whose edge lies at the zone-boundary point k = (0.5, 0.5, −0.5): 0.72 mₑ at 3° from the normal to the ab plane, 9.21 at 3° from a and 370 along b, with a harmonic mean of 1.99. Their density-of-states mass, with all bands and valleys, is 5.65 mₑ. At the edge's own wavevector, the next band lies 0.12 eV lower. Among the states within 0.1 eV of the edge, that vertical distance falls to zero.", "The remaining notes are on the crystal's structure and ground state.", "Its volume ends 8% smaller than in the measured structure from which it began. The calculation leaves out thermal and zero-point expansion.", "In our tests on crystals of molecules, so narrow a gap in r²SCAN+rVV10 was typically 25 to 40% narrower than HSE06's, which may itself be too narrow."]}, "run_times": {"this_property": ["r²SCAN+rVV10 single point with band energies, 7 runs (62 atoms, 24 k-points): from 13 s (bands at 2 k-points) to 2.3 min (bands at 320 k-points) on 16 vCPUs, summing to 8.1 min.", "BoltzTraP2, band interpolation and Boltzmann transport (62 atoms, 7 bands, 510 irreducible k-points): 14 s on 4 vCPUs (AMD EPYC).", "Together these used 2.2 vCPU-hours."]}}